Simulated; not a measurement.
{"formula": "C14H10CdN12S2", "space_group": "C2/c", "property": "spin–orbit splittings at the band edges", "method": {"name": "r²SCAN with spin–orbit coupling", "program": "dft", "known_error": "In our tests on 11 semiconductors with no atom heavier than tellurium, r²SCAN's split-off energies were typically 5% under the measured ones (in Carrier and Wei, arXiv:cond-mat/0403409), while its gaps are usually too narrow, and its spin splittings have had only one test against measurement (Sakano et al., arXiv:1205.3005)."}, "notes": ["The bands, and so the gap, were made self-consistent with spin–orbit coupling, with no atom moved.", "The crystal has an inversion, which with time reversal keeps every level twofold, so no band's spins are split.", "Coordinates of k are in the reciprocal axes of the conventional cell.", "The remaining notes are on the crystal's structure and ground state.", "The gap in r²SCAN+rVV10 is typically 20 to 30% too narrow, by our tests."], "values": {"r²SCAN_gap_without_the_coupling_eV": 2.83, "r²SCAN_gap_with_the_coupling_eV": 2.82, "valence_top_at": "near k = (0.17, 0, 0.46)", "conduction_bottom_at": "zone-boundary point k = (1, 0, 0)", "valence_spin_splitting_meV": 0, "valence_spin_splitting_coefficient_α_eV_Å": 0, "conduction_spin_splitting_meV": 0, "conduction_spin_splitting_coefficient_α_eV_Å": 0}, "structure": {"cell": {"a": 25.83, "b": 7.156, "c": 10.988, "beta": 114.89}, "sites": [["Cd", "4e", 0, 0.0955, 0.25], ["C", "8f", 0.0638, 0.1327, 0.584], ["C", "8f", 0.0647, 0.3585, 0.0954], ["C", "8f", 0.1102, 0.3549, 0.3068], ["C", "8f", 0.1931, 0.1016, 0.0608], ["C", "8f", 0.1991, 0.5032, 0.817], ["C", "8f", 0.221, 0.018, 0.9909], ["C", "8f", 0.2256, 0.4149, 0.7455], ["N", "8f", 0.0585, 0.1012, 0.4744], ["N", "8f", 0.0605, 0.3066, 0.2103], ["N", "8f", 0.1139, 0.4355, 0.1157], ["N", "8f", 0.1426, 0.4316, 0.2514], ["N", "8f", 0.2199, 0.1357, 0.1923], ["N", "8f", 0.2247, 0.4643, 0.4473], ["H", "8f", 0.0312, 0.3375, -0.0039], ["H", "8f", 0.1233, 0.3385, 0.4132], ["H", "8f", 0.1486, 0.1414, 0.0106], ["H", "8f", 0.1993, 0.0083, 0.3837], ["H", "8f", 0.2036, 0.3906, 0.6385], ["S", "8f", 0.0711, 0.1776, 0.7356]], "relaxed_in": "r²SCAN+rVV10", "starting_structure": "a measured one from the Crystallography Open Database"}, "ground_state": {"method": "r²SCAN+rVV10", "program": "dft", "energy_above_hull_meV_per_atom": 268, "magnetic_order": "none"}, "notes_on_the_results": {"notes": ["Without the coupling, neither edge is a threefold level that lies clear of the other bands, so no split-off energy is given."]}, "run_times": {"this_property": ["r²SCAN single point, 2 runs (78 atoms): 8 s (15 k-points) and 19 s (48 k-points) on 16 vCPUs (AMD EPYC).", "r²SCAN single point with band energies, 3 runs (78 atoms, 15 k-points): from 10 s (bands at 10 k-points) to 26 s (bands at 47 k-points) on 16 vCPUs (AMD EPYC), summing to 59 s.", "r²SCAN+SOC single point with band energies (78 atoms, 15 k-points, with a search for the band edges over many further k-points): 46 s on 16 vCPUs (AMD EPYC).", "Together these used 35 vCPU-minutes."]}}